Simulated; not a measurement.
{"formula": "C6H3ClN2O4", "space_group": "P2_1/c", "property": "orbital make-up of the electronic states", "method": {"name": "r²SCAN+rVV10, with Löwdin's projections of the states", "program": "our DFT code", "known_error": "In our tests on 61 crystals, our DFT code and VASP agreed within 0.05 eV on a centre and 1 point on a share nine times in ten, but another choice of orbitals often changes a share by 10 to 60% of itself, and typically moves a centre by 0.1 eV, or by 0.3 for an early metal's d and 0.7 for a metal's p."}, "notes": ["Our DFT code projects the states on free atoms' orbitals, made orthogonal by Löwdin's method, and our own script averages over energy, so counts and shares are approximate.", "A shell's centre is the mean energy of the middle 80% of its filled states, over all its element's atoms, and its marks are the means around their 10% and 90% points. Its count includes its share of the bonds, so a formally empty shell has one too.", "What a shell has below the lowest energy that is counted, as in the 2s bands of N, O and F, is left out, so its count can be short.", "Energies are from the valence-band top, and states are counted down to −12 eV. A shell may have gaps between its marks, so its centre is a mean and needn't be a level. Weight in a distant band can pull a mark far out, and the centre too.", "The shares of the highest filled and the lowest empty state are means over any states that are degenerate with them. Those within 0.3 eV can differ, since a flatter band nearby can outweigh that state.", "The rest of the states lies in shells that aren't named, such as most elements' outer s, or in no orbital, as between the atoms.", "The remaining notes are on the crystal's structure and ground state.", "In a crystal of molecules, the gap in r²SCAN+rVV10 was typically 35 to 45% narrower than by G₀W₀ in our tests."], "structure": {"cell": {"a": 7.368, "b": 7.771, "c": 14.556, "beta": 115.02}, "sites": [["C", "4e", 0.2429, 0.2235, 0.1966], ["C", "4e", 0.2443, 0.1302, 0.7513], ["C", "4e", 0.247, 0.2406, 0.1028], ["C", "4e", 0.2496, 0.5312, 0.2114], ["C", "4e", 0.255, 0.0968, 0.5646], ["C", "4e", 0.2566, 0.5506, 0.118], ["H", "4e", 0.2331, 0.0963, 0.2247], ["H", "4e", 0.2389, 0.1407, 0.8241], ["H", "4e", 0.2664, 0.676, 0.0879], ["O", "4e", 0.1171, 0.0931, 0.952], ["O", "4e", 0.1848, 0.5374, 0.9129], ["O", "4e", 0.3204, 0.5412, 0.5876], ["O", "4e", 0.4028, 0.1698, 0.4592], ["N", "4e", 0.2285, 0.0862, 0.0428], ["N", "4e", 0.2811, 0.0758, 0.4712], ["Cl", "4e", 0.2435, 0.7109, 0.279]], "relaxed_in": "r²SCAN+rVV10", "starting_structure": "a measured one from the Crystallography Open Database"}, "values": {"filled_shells": {"C 2p": {"electrons_per_atom": 2.7, "centre_eV": -4.76, "lower_mark_eV": -9.7, "upper_mark_eV": -0.8}, "H 1s": {"electrons_per_atom": 0.7, "centre_eV": -5.55, "lower_mark_eV": -9.7, "upper_mark_eV": -3.6}, "O 2p": {"electrons_per_atom": 4.3, "centre_eV": -3.4, "lower_mark_eV": -8.2, "upper_mark_eV": -1.1}, "N 2p": {"electrons_per_atom": 1.9, "centre_eV": -7.69, "lower_mark_eV": -9.2, "upper_mark_eV": -6.2}, "Cl 3p": {"electrons_per_atom": 5.0, "centre_eV": -2.51, "lower_mark_eV": -5.9, "upper_mark_eV": -0.7}}, "shares_within_0.3_eV_of_the_valence_band_top_percent": {"C 2p": 53, "Cl 3p": 27, "O 2p": 19, "the rest": 1}, "shares_within_0.3_eV_of_the_conduction_band_bottom_percent": {"O 2p": 45, "N 2p": 27, "C 2p": 24, "Cl 3p": 1, "the rest": 3}, "shares_of_the_highest_filled_state_percent": {"C 2p": 51, "Cl 3p": 27, "O 2p": 20, "the rest": 1}, "shares_of_the_lowest_empty_state_percent": {"O 2p": 46, "N 2p": 26, "C 2p": 24, "Cl 3p": 1, "the rest": 3}}, "ground_state": {"method": "r²SCAN+rVV10", "program": "our DFT code", "energy_above_hull_meV_per_atom": 640, "magnetic_order": "none"}, "run_times": {"this_property": ["Our DFT code, r²SCAN+rVV10 single point with density of states (64 atoms, 48 k-points, 280-point k-mesh for the density of states): 4.7 min on 16 vCPUs (Intel Xeon)."]}}